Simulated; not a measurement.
{"formula": "Ca2Mo3O8", "space_group": "P6_3mc", "property": "Bader charges", "method": {"name": "r²SCAN+U (U = 2.7 eV on Mo), with Bader's analysis of the density", "program": "our DFT code", "known_error": "In our tests on over 100 crystals, our DFT code's and VASP's mean charges of an element differed by 0.01 e in the median, and by about 0.3 e at most, in perchlorates, where our DFT code's match a calculation with all the electrons."}, "notes": ["Sites are numbered by element in the order of the structure's list, and are given only where an element's atoms differ by 0.05 e or more.", "A Bader charge is not an oxidation state: in a salt it's usually smaller, and in an alloy it also counts how the atoms share the space.", "Our own script averages the atoms' charges, and gives any maximum of the density on a bond between two like atoms of a non-metal or metalloid to those atoms.", "The remaining notes are on the crystal's structure and ground state.", "The gap in r²SCAN+U may be too narrow, but a U on Mo or W can also open a gap in a crystal that is really a metal.", "r²SCAN+U can choose the wrong magnetic order, or give one to a crystal that really has none."], "caution": "The crystal's structure or ground state is in some doubt; see the notes after the results.", "structure": {"cell": {"a": 6.361, "c": 10.209}, "sites": [["Ca", "2b", "1/3", "2/3", 0], ["Ca", "2b", "1/3", "2/3", 0.3851], ["Mo", "6c", 0.1645, 0.8355, 0.6684], ["O", "2a", 0, 0, 0.0657], ["O", "2b", "1/3", "2/3", 0.7774], ["O", "6c", 0.1623, 0.8377, 0.2522], ["O", "6c", 0.4732, 0.5268, 0.5577]], "relaxed_in": "r²SCAN+U (U = 2.7 eV on Mo)", "starting_structure": "a calculated one from the Alexandria database"}, "values": {"mean_charges_e": {"Ca": 1.61, "Mo": 2.31, "O": -1.27}, "charges_of_unlike_sites_e": {"O1": -1.2, "O2": -1.33, "O3": -1.23, "O4": -1.31}, "mean_basin_volumes_Å3": {"Ca": 12.6, "Mo": 11.6, "O": 14.9}}, "ground_state": {"method": "r²SCAN+U", "program": "our DFT code", "energy_above_hull_meV_per_atom": 84, "magnetic_order": "antiferromagnetic"}, "notes_on_the_results": {"notes": ["The remaining notes are on the crystal's structure and ground state.", "Another structure of this formula, one from the Materials Project in space group P-1, lies 36 meV per atom below the crystal.", "In its magnetic order, a distortion strains the crystal by up to 0.5% and shifts atoms by up to 0.03 Å, which is averaged out in the structure that is given.", "A U works against bonds between atoms of Mo or W, and favours moments in their place: in our tests with r²SCAN, it removed the pairs of MoO₂'s measured structure, and took the real La₂Mo₂O₇ from 9 to 67 meV per atom above the hull. Here such atoms have moments and lie near enough to bond, so those moments, the structure and any gap may be false, and the crystal may seem more stable than it is."]}, "run_times": {"this_property": ["Our DFT code, r²SCAN+U single point with Bader charges (52 atoms, 72 k-points, spin-polarised): 4.5 min on 16 vCPUs (AMD EPYC)."]}}